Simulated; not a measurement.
{"formula": "BaAu2GaGe", "space_group": "P4/nmm", "property": "Mössbauer parameters", "of": {"nucleus": "197Au"}, "method": {"name": "r²SCAN", "program": "dft", "known_error": "Those of linear gold(I) were 11 to 38% too small, and those of square-planar gold(III) up to 1.9 mm/s off, most of all where the measured one is near zero."}, "notes": ["Spin–orbit coupling is left out, which can move the gradients at and beside Au. In our tests it moved some heavy elements' by next to nothing, and Bi's in Bi₂Se₃ by over half.", "The line was fitted to shifts from −1.47 to +2.45 mm/s, so one outside that range may be further off."], "caution": "Some of these results are doubtful; see the notes after them.", "values": {"sites": {"Au1": {"isomer_shift_mm_per_s": null, "quadrupole_splitting_mm_per_s": 0.1, "Vzz_1e21_V_per_m2": 0.93, "asymmetry": 0, "Vzz_axis": "along c"}, "Au2": {"isomer_shift_mm_per_s": null, "quadrupole_splitting_mm_per_s": -0.09, "Vzz_1e21_V_per_m2": -0.81, "asymmetry": 0, "Vzz_axis": "along c (towards a neighbouring Ge)"}}}, "structure": {"origin_choice": 2, "cell": {"a": 4.611, "c": 10.672}, "sites": [["Ba", "2c", 0.25, 0.25, 0.2471], ["Au", "2a", 0.75, 0.25, 0], ["Au", "2c", 0.25, 0.25, 0.6223], ["Ga", "2b", 0.75, 0.25, 0.5], ["Ge", "2c", 0.25, 0.25, 0.8719]], "relaxed_in": "r²SCAN", "starting_structure": "a calculated one from the Open Quantum Materials Database"}, "ground_state": {"method": "r²SCAN", "program": "dft", "energy_above_hull_meV_per_atom": 8, "magnetic_order": "none"}, "notes_on_the_results": {"notes": ["The parameters are for atoms at rest. Velocities are for the γ ray of 77.3 keV. The splitting has the sign of eQVzz, for the ground level's tabulated quadrupole moment Q of +547 mb (Stone, IAEA, INDC(NDS)-0833, 2021). A site's number counts its element's sites in the structure's order.", "At Au1 the isomer shift comes out as +2.63 mm/s.", "At Au1, a coarser mesh of k-points changes the quadrupole splitting by 0.01 mm/s.", "At Au2 the isomer shift comes out as +4.52 mm/s.", "At Au2, a coarser mesh of k-points changes the quadrupole splitting by 0.01 mm/s.", "By Löwdin's projections in the DFT code, Au1's d orbitals hold 9.61 electrons, and dxy + dx²−y² − (dxz + dyz)/2 − dz² is +0.01, with z along the axis of Vzz; Au2's d orbitals hold 9.55 electrons, and dxy + dx²−y² − (dxz + dyz)/2 − dz² is −0.02, with z along the axis of Vzz. These counts move charge from anions to cations, so they compare only between sites with like neighbours, and to about 0.03 electron. A positive imbalance makes Vzz more positive, but uneven p orbitals, which aren't counted, often outweigh it.", "The isomer shift is against a source in Pt, from the density at the nucleus by a straight line that is fitted to the measured shifts of 12 sites. It misses those by nearly a fifth of their range, so the shift isn't given as a value."]}, "run_times": {"this_property": ["r²SCAN single point with electric field gradients (10 atoms, 1,690 k-points): 94 s on 4 vCPUs (Intel Xeon).", "r²SCAN single point with electric field gradients on a coarser k-mesh as a check (10 atoms, 784 k-points): 57 s on 4 vCPUs (Intel Xeon).", "r²SCAN single point (10 atoms, 384 k-points): 32 s on 4 vCPUs (AMD EPYC).", "Together these used 12 vCPU-minutes."]}}